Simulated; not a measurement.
{"material": "amorphous Ti₀.₈Ga₀.₂O₁.₉ on GaN", "family": "amorphous insulators on GaN and silicon carbide", "design": {"channel": "GaN", "host": "Ti", "guest": "Ga", "share": 0.2, "nitrogen": 0}, "what": "one cell of amorphous Ti₀.₈Ga₀.₂O₁.₉", "formula": "Ga8Ti32O76", "method": "Quenched from the melt with the learned potential PET-MAD, which also gave the vibrations, and relaxed with its cell in r²SCAN (our DFT code). The gap with vibrations is from one snapshot, so its difference from the gap at rest is noisy. A gap is at Γ. It passes over one filled level for every 20 anions, and up to as many empty ones that are spread over fewer than ten atoms. The number of empty levels that are passed over is 1 in r²SCAN, 1 in HSE06, and in dielectric-dependent PBE0 1 at rest and 4 in the snapshot. So those four gaps may not all end on the same level. With 1 empty level passed over in each, and the same filled ones, the gaps would be 3.46, 4.67, 5.30 and 4.99 eV. Our DFT code is version 0.2.0, and VASP is version 6.6.1, in our patched build r10. PET-MAD gives forces in two ways, as the gradient of its energy and by a quicker direct prediction, which needn't agree with it. This cell was quenched with the gradient, and the glasses in the method's own check against measurements with the direct forces. The optical permittivity is from r²SCAN in VASP.", "check_against_measurements": {"summary": "Barriers for holes were compared with 18 photoemission values from three groups, mostly of simple oxides on GaN. A change of insulator within one group's values was 0.63 eV off, against 1.03 eV for predicting no change, but among the metal oxides alone it was hardly better than predicting no change. Barriers for electrons failed the same check (1.6 eV off, no better than no change), and oxynitrides, the interface's own dipole and the other properties are unchecked.", "properties": {"barrier for holes": {"bar": "missed, with an error in a change of 0.63 eV, where 0.5 was allowed and predicting no change gives 1.03", "least_change_taken_as_resolved": "0.65 eV"}}, "failed": {"barrier for electrons": "an error in a change of 1.63 eV, against a bar of 0.50 and 1.60 for predicting no change"}}, "known_limit": "Against 12 measured cases on GaN and SiC, ten of this method's conduction edges were within about 0.8 eV, as often high as low. MgO's was about 3 eV too low, and that of an oxide of Al and Ti 1.5 eV too high. So a change in the barrier for electrons between insulators was no better than predicting none.", "caveats": ["By our own rule, a cell is partly crystallised if its cations' strongest Bragg peak is over half a perfect crystal's. Glassy ones have 0.15 to 0.4 of it, and some lie between.", "The hybrid's gaps of these glasses can miss those of real films by about 2 eV either way. Silica's is 9.9 eV against a measured 8.9 (Afanas'ev and Stesmans, 2000), and MgO's barriers on GaN are 2.3 eV for holes and 0.1 for electrons, against a measured 1.2 and 2.8 (Supardan and colleagues, 2019)."], "quench_ps": 14.7, "partly_crystallised": false, "density_g_cm3": 3.405, "optical_permittivity_zz": 4.243, "gap_ev": {"r2scan": 3.458, "hse06": 4.673, "dielectric_dependent_pbe0": 5.3, "dielectric_dependent_pbe0_with_vibrations": 5.164}, "cations": {"Ga": {"anions_around": 4.25, "median_bond_angstrom": 1.865}, "Ti": {"anions_around": 5.0, "median_bond_angstrom": 1.907}}, "largest_force_left_ev_angstrom": 0.021, "structure_from_learned_potential": {"lattice_angstrom": [[11.763, 0.0, 0.0], [0.0, 11.763, 0.0], [0.0, 0.0, 11.763]], "sites_fractional": [["O", 0.3558, 0.9391, 0.2725], ["O", 0.2605, 0.5339, 0.4325], ["O", 0.4522, 0.9031, 0.6133], ["O", 0.1047, 0.5558, 0.0251], ["Ti", 0.2699, 0.4198, 0.5505], ["O", 0.427, 0.1253, 0.639], ["O", 0.0965, 0.1308, 0.0851], ["Ti", 0.1731, 0.248, 0.1682], ["Ti", 0.0084, 0.2626, 0.4268], ["Ti", 0.1753, 0.7389, 0.6086], ["O", 0.1899, 0.0756, 0.6831], ["Ga", 0.8508, 0.8503, 0.6347], ["Ti", 0.0951, 0.9375, 0.7342], ["O", 0.7992, 0.0916, 0.8824], ["Ti", 0.3699, 0.6907, 0.908], ["O", 0.9152, 0.6423, 0.1567], ["Ti", 0.7768, 0.3446, 0.5893], ["Ti", 0.6413, 0.3878, 0.2401], ["Ti", 0.1146, 0.213, 0.6918], ["Ti", 0.0781, 0.5527, 0.4225], ["O", 0.456, 0.6375, 0.278], ["O", 0.4955, 0.2491, 0.9727], ["O", 0.1326, 0.3952, 0.1746], ["O", 0.6256, 0.0448, 0.5463], ["Ti", 0.583, 0.1425, 0.649], ["Ti", 0.075, 0.6825, 0.8876], ["O", 0.4823, 0.1417, 0.3742], ["O", 0.8427, 0.6946, 0.6264], ["O", 0.9648, 0.9364, 0.1305], ["O", 0.6869, 0.2621, 0.3255], ["O", 0.2214, 0.7245, 0.9267], ["Ga", 0.4699, 0.5767, 0.1338], ["O", 0.7122, 0.4848, 0.5778], ["O", 0.328, 0.5185, 0.9154], ["O", 0.8246, 0.796, 0.2572], ["O", 0.9147, 0.4131, 0.1285], ["Ti", 0.4445, 0.7524, 0.6794], ["Ti", 0.715, 0.9626, 0.8744], ["O", 0.5116, 0.3934, 0.3285], ["O", 0.5384, 0.8554, 0.4022], ["O", 0.592, 0.7368, 0.6118], ["O", 0.3013, 0.1864, 0.2236], ["O", 0.1399, 0.7954, 0.4727], ["O", 0.2752, 0.003, 0.4683], ["O", 0.1254, 0.5945, 0.2725], ["Ti", 0.0634, 0.1376, 0.9263], ["O", 0.1518, 0.3702, 0.6619], ["O", 0.0658, 0.9909, 0.8765], ["O", 0.9317, 0.575, 0.3846], ["O", 0.9643, 0.7557, 0.9691], ["O", 0.5564, 0.8221, 0.1746], ["O", 0.1741, 0.2113, 0.8549], ["Ti", 0.2909, 0.6008, 0.2966], ["Ti", 0.323, 0.0113, 0.6099], ["O", 0.7566, 0.324, 0.918], ["O", 0.6928, 0.3002, 0.112], ["Ti", 0.4948, 0.2818, 0.434], ["O", 0.5938, 0.2811, 0.5553], ["O", 0.0925, 0.5875, 0.5814], ["O", 0.8906, 0.0502, 0.342], ["O", 0.083, 0.4007, 0.4385], ["Ga", 0.4485, 0.7999, 0.2857], ["Ti", 0.4124, 0.0829, 0.2511], ["O", 0.2351, 0.8807, 0.6682], ["Ga", 0.798, 0.9168, 0.3515], ["O", 0.1117, 0.9698, 0.2919], ["O", 0.9501, 0.2488, 0.9518], ["O", 0.3237, 0.6958, 0.6028], ["O", 0.2878, 0.7552, 0.3152], ["O", 0.9758, 0.9391, 0.6421], ["O", 0.0632, 0.2038, 0.2888], ["O", 0.8996, 0.3879, 0.6783], ["O", 0.6988, 0.0001, 0.2557], ["O", 0.5588, 0.4563, 0.1009], ["Ti", 0.0244, 0.5268, 0.1503], ["Ti", 0.7169, 0.6384, 0.5643], ["Ti", 0.6192, 0.9413, 0.1206], ["Ti", 0.8474, 0.295, 0.0651], ["O", 0.5784, 0.9362, 0.9627], ["O", 0.5922, 0.0448, 0.7834], ["Ga", 0.4673, 0.9774, 0.8618], ["Ti", 0.8878, 0.8104, 0.0927], ["O", 0.5155, 0.059, 0.1418], ["Ga", 0.7657, 0.1417, 0.2751], ["O", 0.3746, 0.4727, 0.6406], ["Ti", 0.4195, 0.4624, 0.7952], ["O", 0.5597, 0.4372, 0.8525], ["O", 0.7638, 0.8824, 0.501], ["O", 0.7295, 0.5122, 0.2554], ["Ga", 0.0292, 0.4775, 0.6857], ["Ti", 0.6015, 0.354, 0.9786], ["O", 0.7643, 0.8869, 0.0296], ["Ti", 0.2183, 0.8973, 0.3676], ["O", 0.3446, 0.3087, 0.4838], ["O", 0.2628, 0.3052, 0.0307], ["O", 0.9833, 0.1757, 0.7588], ["O", 0.0713, 0.1914, 0.5393], ["O", 0.7601, 0.8797, 0.7598], ["O", 0.8606, 0.2936, 0.4681], ["O", 0.3692, 0.3133, 0.7967], ["Ti", 0.0028, 0.0578, 0.218], ["O", 0.721, 0.6691, 0.417], ["O", 0.3197, 0.5251, 0.1568], ["O", 0.3541, 0.0716, 0.897], ["Ti", 0.8375, 0.2261, 0.821], ["Ti", 0.5953, 0.8892, 0.5307], ["Ga", 0.2372, 0.4621, 0.0381], ["O", 0.4517, 0.629, 0.78], ["O", 0.04, 0.5535, 0.816], ["O", 0.8703, 0.1672, 0.1583], ["Ti", 0.816, 0.6328, 0.298], ["O", 0.0815, 0.7697, 0.7466], ["O", 0.4168, 0.8306, 0.822], ["O", 0.7371, 0.2255, 0.6977], ["O", 0.4535, 0.6883, 0.0298], ["Ti", 0.3457, 0.224, 0.9162]]}, "structure_after_r2scan": {"lattice_angstrom": [[11.559, -0.143, 0.197], [-0.143, 11.671, 0.068], [0.197, 0.068, 11.955]], "sites_fractional": [["O", 0.3525, 0.9363, 0.2707], ["O", 0.2591, 0.5214, 0.4356], ["O", 0.4465, 0.8992, 0.604], ["O", 0.1066, 0.5616, 0.0282], ["Ti", 0.2933, 0.4189, 0.5565], ["O", 0.4246, 0.1217, 0.6414], ["O", 0.0993, 0.1321, 0.085], ["Ti", 0.1773, 0.2484, 0.1665], ["Ti", 0.002, 0.2427, 0.4291], ["Ti", 0.1618, 0.7323, 0.6119], ["O", 0.1914, 0.0716, 0.6862], ["Ga", 0.8483, 0.8562, 0.6312], ["Ti", 0.0905, 0.9335, 0.7374], ["O", 0.7973, 0.1009, 0.8803], ["Ti", 0.3699, 0.6913, 0.9067], ["O", 0.922, 0.6492, 0.165], ["Ti", 0.7667, 0.3361, 0.5905], ["Ti", 0.6383, 0.3953, 0.2316], ["Ti", 0.1198, 0.2102, 0.6912], ["Ti", 0.0706, 0.5425, 0.4262], ["O", 0.4588, 0.6382, 0.2741], ["O", 0.4982, 0.2522, 0.9699], ["O", 0.1296, 0.3946, 0.1703], ["O", 0.6273, 0.0435, 0.5477], ["Ti", 0.5818, 0.1379, 0.6517], ["Ti", 0.0711, 0.6757, 0.8889], ["O", 0.4834, 0.1359, 0.3739], ["O", 0.8399, 0.6996, 0.6218], ["O", 0.9676, 0.9389, 0.1277], ["O", 0.6795, 0.2684, 0.3251], ["O", 0.2183, 0.7265, 0.9162], ["Ga", 0.4719, 0.5847, 0.1296], ["O", 0.7206, 0.4829, 0.5801], ["O", 0.3304, 0.5197, 0.9155], ["O", 0.8196, 0.8013, 0.2566], ["O", 0.9095, 0.4207, 0.1245], ["Ti", 0.4352, 0.7527, 0.6781], ["Ti", 0.7184, 0.9675, 0.8743], ["O", 0.5074, 0.3946, 0.3211], ["O", 0.5414, 0.8586, 0.3969], ["O", 0.5867, 0.738, 0.6092], ["O", 0.3078, 0.1911, 0.2205], ["O", 0.1318, 0.7918, 0.4777], ["O", 0.2692, 0.0013, 0.4664], ["O", 0.1274, 0.5883, 0.2785], ["Ti", 0.0619, 0.1364, 0.927], ["O", 0.1607, 0.3696, 0.6572], ["O", 0.06, 0.9891, 0.8779], ["O", 0.9265, 0.5788, 0.3879], ["O", 0.9594, 0.7505, 0.9704], ["O", 0.5584, 0.8248, 0.1727], ["O", 0.1764, 0.211, 0.8531], ["Ti", 0.2921, 0.5942, 0.3008], ["Ti", 0.3197, 0.0069, 0.6054], ["O", 0.7625, 0.3341, 0.9187], ["O", 0.6894, 0.2995, 0.111], ["Ti", 0.5141, 0.2768, 0.4244], ["O", 0.6055, 0.2775, 0.5513], ["O", 0.079, 0.58, 0.582], ["O", 0.8899, 0.0597, 0.342], ["O", 0.0583, 0.3911, 0.4296], ["Ga", 0.4486, 0.8009, 0.2868], ["Ti", 0.4129, 0.0831, 0.2506], ["O", 0.2303, 0.8757, 0.6674], ["Ga", 0.7944, 0.9226, 0.3489], ["O", 0.1067, 0.9639, 0.2937], ["O", 0.9538, 0.2537, 0.9486], ["O", 0.3105, 0.6841, 0.6133], ["O", 0.29, 0.7489, 0.3307], ["O", 0.9797, 0.9423, 0.6396], ["O", 0.0704, 0.1988, 0.2892], ["O", 0.8974, 0.3711, 0.6928], ["O", 0.698, 0.0054, 0.2547], ["O", 0.563, 0.465, 0.0956], ["Ti", 0.0248, 0.5297, 0.1547], ["Ti", 0.714, 0.638, 0.5653], ["Ti", 0.6235, 0.9465, 0.1182], ["Ti", 0.8487, 0.2983, 0.0615], ["O", 0.5773, 0.9412, 0.9649], ["O", 0.5913, 0.041, 0.7812], ["Ga", 0.4655, 0.9771, 0.8663], ["Ti", 0.8873, 0.813, 0.0928], ["O", 0.5183, 0.0646, 0.1416], ["Ga", 0.7632, 0.1497, 0.2738], ["O", 0.4023, 0.4748, 0.6393], ["Ti", 0.4288, 0.4655, 0.7953], ["O", 0.5685, 0.4436, 0.8513], ["O", 0.7659, 0.8846, 0.4979], ["O", 0.7275, 0.5203, 0.2525], ["Ga", 0.0287, 0.4673, 0.6902], ["Ti", 0.6055, 0.3601, 0.9774], ["O", 0.7668, 0.8929, 0.0291], ["Ti", 0.2132, 0.8931, 0.371], ["O", 0.364, 0.3067, 0.4895], ["O", 0.2647, 0.3074, 0.028], ["O", 0.9864, 0.172, 0.7609], ["O", 0.0744, 0.1884, 0.5418], ["O", 0.7637, 0.8839, 0.7606], ["O", 0.8527, 0.2745, 0.4771], ["O", 0.3764, 0.3142, 0.7947], ["Ti", 0.0072, 0.0581, 0.2179], ["O", 0.7142, 0.6696, 0.4202], ["O", 0.3204, 0.5264, 0.1568], ["O", 0.3518, 0.0712, 0.9038], ["Ti", 0.8425, 0.2421, 0.8147], ["Ti", 0.5945, 0.8877, 0.5253], ["Ga", 0.2373, 0.4645, 0.04], ["O", 0.456, 0.6333, 0.7808], ["O", 0.0456, 0.5425, 0.8185], ["O", 0.8724, 0.1737, 0.158], ["Ti", 0.815, 0.6394, 0.302], ["O", 0.0684, 0.7643, 0.7484], ["O", 0.4152, 0.8331, 0.8178], ["O", 0.7274, 0.2264, 0.7078], ["O", 0.4507, 0.6963, 0.0273], ["Ti", 0.3468, 0.2252, 0.915]]}, "run_times": ["r²SCAN and HSE06 on the channel's crystal in our DFT code (4 atoms): 11 s on 16 vCPUs (Intel Xeon).", "melt and quench of the insulator on the channel with PET-MAD, 10 runs (293 atoms): 1,425 to 4,630 s each on 16 vCPUs (AMD EPYC).", "r²SCAN relaxation of the stack in our DFT code, 10 runs (383 atoms): 348 to 1,400 s each on 16 vCPUs (AMD EPYC, Intel Xeon).", "melt, quench and vibrations of the glass with PET-MAD, on its energy's gradient, 6 runs (116 atoms): 4,272 to 4,612 s each on 4 vCPUs (AMD EPYC).", "r²SCAN relaxation of the glass in our DFT code, 6 runs (116 atoms): 158 to 660 s each on 16 vCPUs (AMD EPYC).", "levels of the glass in our DFT code, once with HSE06 and twice with dielectric-dependent PBE0, 6 runs (116 atoms): 365 to 1,112 s each on 16 vCPUs (AMD EPYC, Intel Xeon)."]}